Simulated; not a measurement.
{"formula": "KGdSiS4", "space_group": "P2_1", "property": "magnetic ordering temperature, exchange couplings and magnons", "method": {"name": "r²SCAN+rVV10 fit to collinear orders' energies, with a classical Monte Carlo", "program": "The DFT code and UppASD 6.0.2", "known_error": "Our tests had too few crystals with such spins to give its error."}, "notes": ["These values belong to the calculated collinear order, which may well not be the real one, and another order would have others.", "The couplings are from the energies of collinear orders, with the relaxed crystal held. 15 runs were made, in cells of up to 28 atoms. The k-meshes have 18 to 30 points.", "The Curie–Weiss temperature is much rougher than an ordering temperature, and can have the wrong sign where couplings compete.", "A coupling's neighbours are the number of such pairs that an atom of its first site has, on average.", "With the same couplings, quantum spins S would have mean-field and Curie–Weiss temperatures (S + 1)/S times as large as these classical ones.", "The model leaves out the spins' dipolar energy, which matters where they order at a few kelvin.", "The remaining notes are on the crystal's structure and ground state.", "The gap in r²SCAN+rVV10 is typically 20 to 30% too narrow, by our tests.", "r²SCAN+rVV10 can choose the wrong magnetic order, or give one to a crystal that really has none."], "caution": "Some of these results are doubtful; see the notes after them.", "structure": {"cell": {"a": 6.402, "b": 6.585, "c": 8.503, "beta": 107.82}, "sites": [["K", "2a", 0.2299, 0, 0.4348], ["Gd", "2a", 0.2703, 0.9824, 0.949], ["Si", "2a", 0.2821, 0.5166, 0.1803], ["S", "2a", 0.0864, 0.5159, 0.3377], ["S", "2a", 0.0847, 0.5641, 0.932], ["S", "2a", 0.48, 0.2513, 0.2099], ["S", "2a", 0.4791, 0.2516, 0.773]], "relaxed_in": "r²SCAN+rVV10", "starting_structure": "a calculated one from the Open Quantum Materials Database"}, "values": {"neel_temperature_K": 0.11, "mean_field_temperature_K": 1.3, "curie_weiss_temperature_K": -0.84, "model_keeps_the_order": null, "magnon_bandwidth_meV": null, "mean_spins_with_what_they_induce_μB": {"Gd": 7.0}, "chief_couplings": [{"pair": "Gd–Gd", "distance_Å": 4.32, "neighbours": 2, "spins": "opposed", "J_meV": -0.18}, {"pair": "Gd–Gd", "distance_Å": 5.04, "neighbours": 2, "spins": "opposed", "J_meV": 0.04}, {"pair": "Gd–Gd", "distance_Å": 6.4, "neighbours": 2, "spins": "parallel", "J_meV": 0.05}, {"pair": "Gd–Gd", "distance_Å": 6.59, "neighbours": 2, "spins": "parallel", "J_meV": -0.02}]}, "ground_state": {"method": "r²SCAN+rVV10", "program": "dft", "energy_above_hull_meV_per_atom": 0, "magnetic_order": "antiferromagnetic", "kind_of_order_is_decided_in_this_method": false}, "notes_on_the_results": {"notes": ["They are fitted to E = −Σ J e·e over pairs of unit vectors, so a positive J favours parallel spins. There are 6 couplings, out to 8.5 Å, which take in those of longer bonds. Of the couplings, 2 are too small to tell from none, and taken as none. The fit misses the energies by 0.00 meV per spin, where those energies span 0.46 meV per spin.", "All of one atom's couplings add up to: Gd +0.32 meV. In such a sum each counts as positive where it favours this order. In the model, parallel spins lie 0.27 meV per spin above this order, with the structure held.", "Cooled in UppASD, the model ends in a spiral or canted state, under 0.01 meV per spin below this order. That gain is 0.7% of the cooled state's energy. In that state the Gd–Gd pairs at 5.04 Å that are opposed in this order have a mean cosine of −0.44, and the Gd–Gd pairs at 6.40 Å that are parallel in this order have a mean cosine of +0.62. The gain is under twice what the fit misses its own energies by, so it doesn't show which state is really lower.", "In a classical Monte Carlo (UppASD) the cooled state orders at 0.11 K, against 1.3 K in mean field. That state isn't the collinear order that was calculated, but is nearly level with it and has no net moment either, so its temperatures are taken for the crystal's. In one direction its order has next to no stiffness, since its layers or chains are hardly coupled or since couplings cancel, and a lone layer or chain of such spins never quite orders. So the Monte Carlo's figure is only an estimate: the temperature at which the order spreads across the finite sample that was simulated, or across one of its layers. Whether and where the real crystal orders would depend on its anisotropy and on quantum fluctuations, which are left out.", "The remaining notes are on the crystal's structure and ground state.", "The magnetic order is undecided, since the lowest states are too close to rank with confidence."]}, "run_times": {"this_property": ["r²SCAN+rVV10 single point, 14 runs (spin-polarised): from 14 s (14 atoms, 30 k-points) to 40 s (28 atoms, 20 k-points) on 16 vCPUs (Intel Xeon), summing to 5.0 min.", "r²SCAN+rVV10 single point (14 atoms, 30 k-points, spin-polarised): 50 s on 4 vCPUs (Intel Xeon).", "UppASD, classical Heisenberg Monte Carlo temperature scan with the model's ground state, 2 runs (2 spins and 8 couplings per cell, supercells of some thousands of spins): 71 s to 8.9 min each on 16 vCPUs (AMD EPYC).", "Together these used 4.1 vCPU-hours."]}}